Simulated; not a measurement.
{"formula": "Bi2Te2Se", "space_group": "R-3m", "property": "point defect", "of": {"defect": "N on Se's site"}, "method": {"name": "HSE06 supercell at one k-point, with the atoms held where r²SCAN+rVV10 left them after a search in PBEsol, and corrected for its size", "program": "VASP 6.6.1, with our DFT code for the band gap and the permittivities, and pydefect 0.10.1 for the correction", "known_error": "Only two deep acceptors' levels were checked, which were 0.06 and 0.13 eV deeper than measured."}, "notes": ["Charges from +1 to −1 were calculated, in a supercell of 50 atoms whose images lie 11.4 Å apart. There, at one mean-value k-point, away from Γ, VASP relaxed eight defect structures with PBEsol, and then, with r²SCAN+rVV10, the best at each charge that the defect held. A relaxation stops, often at its first step in the second functional, once it is predicted to gain under 4 meV more in the first or 8 meV in the second, and that gain is counted. One that runs out of steps may have up to 50 meV left. The size correction (after Kumagai and Oba) uses a static permittivity of 18 to 83 by axis.", "Only the nearest neighbours are listed, so longer bonds may be left out.", "A shallow level's depth isn't the hybrid's own, since the model takes its mass and permittivity from the study in r²SCAN.", "The remaining notes are on the crystal's structure and ground state.", "The ground state's two gaps alone don't show whether spin–orbit coupling has inverted the bands.", "Without spin–orbit coupling, the gap in r²SCAN+rVV10 of a compound of Pb, Bi or Po can be far wider than the real one, as it is in PbTe and Bi₂Te₃.", "With spin–orbit coupling a gap in r²SCAN+rVV10 is usually too narrow, unless the bands are inverted, so it needn't be nearer the real one than the gap without."], "caution": "Some of these results are doubtful; see the notes after them.", "structure": {"cell": {"a": 4.303, "c": 30.935}, "sites": [["Bi", "6c", 0, 0, 0.3931], ["Te", "6c", 0, 0, 0.2168], ["Se", "3a", 0, 0, 0]], "relaxed_in": "r²SCAN+rVV10", "starting_structure": "a calculated one from the Materials Project"}, "values": {"host_band_gap_eV": 0.71, "stable_charges": [0, -1], "transition_levels": [{"charges": "0/-1", "above_valence_band_eV": 0.0, "below_conduction_band_eV": 0.71, "kind": "shallow acceptor"}]}, "ground_state": {"method": "r²SCAN+rVV10", "program": "our DFT code", "energy_above_hull_meV_per_atom": 0, "magnetic_order": "none"}, "notes_on_the_results": {"notes": ["VASP then ran HSE06 on two of the defect's structures and on the perfect cell, with the atoms held. Those are the states that were stable in r²SCAN or might become so, and the hybrid hasn't tested any other charge. The valence-band top is the perfect cell's highest level, moved by r²SCAN's step from its k-point to the true top, and the gap of 0.7 eV is HSE06's by our DFT code. These values leave out spin–orbit coupling, which narrows the ground state's gap by 0.31 eV.", "As the Fermi level rises through the gap, the defect's charge goes from 0 to −1. (0/−1) is shallow: no deeper state of its hole was found, and a hydrogen-like model with a calculated band mass of 0.25 free-electron masses binds it by under 0.01 eV. No positive state was found to be stable in the gap.", "Counting from the valence-band top, the study from r²SCAN+rVV10's energies, in the same gap, has (0/−1) shallow, under 0.01 eV from the valence-band top by a hydrogen-like model.", "At a charge of −1, it has 3 Bi at 2.34 Å, where Se had 6 Bi at 3.10 Å, and lies 0.6 Å off the site.", "In HSE06 some of the charge is in a band at a charge of 0, so that state is left out.", "These further numbers aren't settled. A state at a charge of 0 isn't counted, since some of the charge is in a band. If it is counted, then by HSE06's own states, at 0 and −1, (0/−1) lies 0.07 eV inside the valence band. The energy of so spread a hole depends on the cell. At its one k-point, the perfect crystal's highest filled level lies 0.20 eV below the valence-band top, and the hole gains up to 0.08 eV by exchange with itself."]}, "run_times": {"this_property": ["Our DFT code, r²SCAN single point, 2 runs (5 atoms): 3 s (64 k-points) and 4 s (338 k-points) on 4 vCPUs (AMD EPYC).", "Our DFT code, r²SCAN single point with band energies, 3 runs (5 atoms): from 6 s (147 k-points, bands at 3 k-points) to 7 s (147 k-points, bands at 88 k-points) on 4 vCPUs (AMD EPYC), summing to 19 s.", "Our DFT code, HSE06 single point with band energies (5 atoms, 100 k-points, bands at 4 k-points): 6.5 min on 16 vCPUs (AMD EPYC).", "Our DFT code, r²SCAN DFPT Γ-point phonons, permittivity and Born charges with their ground state (5 atoms, 338 k-points, further k-points of its own for the field's response): 79 s on 16 vCPUs (AMD EPYC).", "pydefect, finite-size charge corrections, 8 runs: 2 to 4 s each on 4 vCPUs, summing to 24 s.", "Its runs, timed or not, include those on the perfect crystal, and the semilocal search for the defect's structures."]}}